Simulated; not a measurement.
{"material": "PtTe₂ on ZnO(10-10)", "family": "contacts to zinc oxide and gallium oxide", "design": {"semiconductor": "ZnO", "face": "(10-10)", "contact": "PtTe2"}, "name": "PtTe₂ on ZnO(10-10)", "semiconductor": "ZnO", "semiconductor_face": "(10-10)", "contact": "PtTe2", "contact_structure": "relaxed from COD 1537197", "contact_space_group": "P-3m1", "spin": "none, so any magnetic order is left out", "terminating_element": null, "segregated_element": null, "method": "Periodic cells of alternating semiconductor and contact, each with two interfaces and its own orientation of the contact, which takes the strain. The learned potential PET-MAD chose each cell's endings and arrangement. Our DFT code then relaxed all but the semiconductor's middle in r²SCAN (PAW, 480 eV). A barrier joins r²SCAN's Fermi level to the bulk's HSE06 band edges through the electrostatic potential in that middle, with spin–orbit coupling in the valence edge. It and the interface energy are means of the cell's two interfaces. The interface energy is against the bulk semiconductor and the strained contact, whose strain energy is the learned potential's, at the chemical potentials given, which are in the middle of any range that is left free, and against the pure element for any added atoms. That with no reservoir has each cell at the potentials that favour it least, of those that the two crystals allow. A relaxation has settled once its forces are under 0.12 eV/Å and the next step promises under 0.03 eV, or once they are under 0.35 eV/Å and two steps have gained under 0.03 eV.", "check_against_measurements": {"summary": "This method failed its comparison with measurements on such contacts. Against published electron barriers of 28 contacts on ZnO and β-Ga₂O₃, it was 0.57 eV off (root mean square), and 0.28 eV too low on average. The difference between two contacts was 0.75 eV off, which is worse than the 0.25 eV of predicting none, as it makes barriers vary with the metal far more than measured ones do. Compounds and interface energies are unchecked. That comparison came before the search was made to favour stoichiometric faces, and a rerun of most of its cases was still worse than predicting none. The calculated gaps of ZnO and β-Ga₂O₃ are only 2.50 and 4.19 eV, against a measured 3.35 (as quoted in Allen's thesis, University of Canterbury, 2008) and 4.88 (as quoted by Mock et al., Physical Review B 96, 245205, 2017), so hole barriers are probably too low. So these values are this method's, and aren't known to be a real contact's.", "properties": {}}, "notes": ["with one cell, the barrier is that of the arrangement found, and another search could give a different one", "every interface is clean and at 0 K; the search lets the outer 3 to 4 Å of each crystal mix, which for a reactive metal can take up most or all of the contact, as that may be only 11 Å thick", "the search is short and can miss the lowest arrangement, and the barriers have no image lowering or band bending", "the k-mesh is shifted to leave out the zone's centre, so states at a band's very edge aren't sampled; a negative barrier means that the Fermi level lies in the band, and its size is rough", "VASP supplied the band edges' small steps from the k-mesh to the true extrema, and the spin–orbit shift", "in choosing the cells, any more or less O than a stoichiometric face has was priced at whichever end of the semiconductor's range of chemical potentials favours it least"], "electron_barrier_eV": 1.25, "hole_barrier_eV": 1.25, "hse06_band_gap_eV": 2.5, "interface_energy_J_per_m2": 1.42, "interface_energy_with_no_reservoir_J_per_m2": 1.64, "values_are": "means over the cells", "cells_without_a_result": 0, "barrier_standard_error_eV": 0.27, "barrier_standard_error_is": "from the 0.27 eV by which such a contact's cells usually scatter", "chemical_potentials_against_the_elements_eV": {"Zn": -1.64, "O": -1.64, "Pt": -0.64, "Te": -0.32}, "cells": [{"contact_face": "(10-10)", "contact_strains_percent": [6.7, -5.1], "area_angstrom2": 67.7, "formula": "O64Pt9Te24Zn64", "electron_barrier_eV": 1.25, "hole_barrier_eV": 1.25, "interface_energy_J_per_m2": 1.42, "rough_electron_barriers_at_the_semiconductors_upper_and_lower_faces_from_the_field_in_its_middle_eV": [1.32, 1.18], "k_mesh": [6, 2, 1], "largest_force_eV_per_angstrom": 0.161, "relaxation_settled": true, "thickest_mixed_layer_angstrom": 0.0, "contact_atoms": 33, "contact_atoms_over_3.6_angstrom_from_the_semiconductors": 21, "structure_from_the_learned_potential": {"lattice_angstrom": [[0.0, 5.226, 0.0], [-12.955, 0.0, 0.0], [-0.109, 0.475, 36.307]], "species": ["Pt", "Pt", "Pt", "Te", "Te", "Te", "Te", "Te", "Te", "O", "O", "O", "O", "Zn", "Zn", "Zn", "Zn", "Zn", "Zn", "Zn", "Zn", "O", "O", "O", "O", "Zn", "Zn", "O", "O", "O", "O", "Zn", "Zn", "O", "Zn", "Zn", "Zn", "O", "Zn", "O", "O", "Zn", "O", "Zn", "O", "Zn", "O", "Zn", "O", "Zn", "O", "Zn", "O", "Zn", "O", "Zn", "O", "Zn", "O", "Zn", "O", "Zn", "O", "Zn", "O", "Zn", "O", "Zn", "O", "Zn", "O", "Zn", "O", "Zn", "O", "Zn", "O", "Zn", "O", "Zn", "O", "Zn", "O", "Zn", "O", "Zn", "O", "Zn", "O", "Zn", "O", "Zn", "O", "Zn", "O", "Zn", "O", "Zn", "O", "Zn", "O", "Zn", "O", "Zn", "O", "O", "O", "Zn", "O", "Zn", "Zn", "Zn", "O", "Zn", "Zn", "O", "O", "O", "O", "Zn", "Zn", "O", "O", "Zn", "Zn", "O", "O", "Zn", "Zn", "Zn", "O", "Zn", "O", "O", "Zn", "Zn", "O", "Te", "Te", "Te", "Te", "Te", "Te", "Pt", "Pt", "Pt", "Te", "Te", "Te", "Te", "Te", "Te", "Pt", "Pt", "Pt", "Te", "Te", "Te", "Te", "Te", "Te"], "cartesian_positions_angstrom": [[-1.522, 1.444, -14.848], [-5.843, 1.444, -14.841], [-10.16, 1.443, -14.832], [-7.985, 2.833, -13.755], [-12.269, 2.928, -13.65], [-3.691, 2.935, -13.631], [-1.533, 4.995, -12.84], [-5.73, 5.05, -12.769], [-10.295, 5.071, -12.74], [-8.099, 3.265, -10.217], [-11.332, 3.284, -10.192], [-4.863, 3.279, -10.186], [-1.619, 3.27, -10.179], [-11.328, 5.177, -10.148], [-4.872, 5.172, -10.134], [-1.622, 5.167, -10.097], [-8.106, 5.103, -9.946], [-6.477, 2.645, -9.402], [-12.948, 2.652, -9.403], [-9.72, 2.647, -9.399], [-3.243, 2.65, -9.403], [-12.941, 0.665, -9.337], [-3.256, 0.663, -9.334], [-6.485, 0.669, -9.289], [-9.721, 0.672, -9.282], [-12.953, 5.227, -7.456], [-3.24, 5.226, -7.453], [-6.48, 3.256, -7.451], [-12.952, 3.259, -7.454], [-9.714, 3.258, -7.45], [-3.24, 3.258, -7.453], [-6.467, 5.223, -7.413], [-9.731, 5.223, -7.409], [-1.619, 0.645, -6.54], [-1.618, 2.633, -6.555], [-4.856, 2.633, -6.55], [-11.338, 2.633, -6.549], [-4.849, 0.648, -6.521], [-8.096, 2.626, -6.547], [-8.098, 0.641, -6.518], [-11.348, 0.649, -6.518], [-4.856, 0.003, -4.663], [-4.859, 3.252, -4.66], [-1.619, 0.006, -4.676], [-1.619, 3.253, -4.662], [-11.338, 0.003, -4.661], [-11.334, 3.252, -4.659], [-8.097, 0.0, -4.659], [-8.097, 3.25, -4.659], [-6.478, 2.62, -3.74], [-6.478, 0.64, -3.74], [-3.239, 2.62, -3.74], [-3.239, 0.64, -3.74], [0.0, 2.62, -3.74], [0.0, 0.64, -3.74], [-9.716, 2.62, -3.74], [-9.716, 0.64, -3.74], [-3.239, 0.008, -1.87], [-3.239, 3.253, -1.87], [0.0, 0.008, -1.87], [0.0, 3.253, -1.87], [-9.716, 0.008, -1.87], [-9.716, 3.253, -1.87], [-6.478, 0.008, -1.87], [-6.478, 3.253, -1.87], [-4.858, 2.62, -0.935], [-4.858, 0.64, -0.935], [-1.619, 2.62, -0.935], [-1.619, 0.64, -0.935], [-11.336, 2.62, -0.935], [-11.336, 0.64, -0.935], [-8.097, 2.62, -0.935], [-8.097, 0.64, -0.935], [-1.619, 0.008, 0.935], [-1.619, 3.253, 0.935], [-11.336, 0.008, 0.935], [-11.336, 3.253, 0.935], [-8.097, 0.008, 0.935], [-8.097, 3.253, 0.935], [-4.858, 0.008, 0.935], [-4.858, 3.253, 0.935], [-3.239, 2.62, 1.87], [-3.239, 0.64, 1.87], [0.0, 2.62, 1.87], [0.0, 0.64, 1.87], [-9.716, 2.62, 1.87], [-9.716, 0.64, 1.87], [-6.478, 2.62, 1.87], [-6.478, 0.64, 1.87], [0.0, 0.008, 3.74], [0.0, 3.253, 3.74], [-9.716, 0.008, 3.74], [-9.716, 3.253, 3.74], [-6.478, 0.008, 3.74], [-6.478, 3.253, 3.74], [-3.239, 0.008, 3.74], [-3.239, 3.253, 3.74], [-1.619, 2.624, 4.688], [-1.62, 0.641, 4.67], [-11.341, 2.618, 4.663], [-11.337, 0.641, 4.658], [-8.097, 2.614, 4.657], [-8.097, 0.64, 4.651], [-4.853, 2.618, 4.662], [-4.857, 0.641, 4.658], [-11.364, 3.267, 6.517], [-4.827, 3.267, 6.517], [-8.097, 5.242, 6.537], [-8.095, 3.257, 6.513], [-4.835, 5.25, 6.546], [-11.359, 5.25, 6.547], [-1.619, 5.249, 6.562], [-1.618, 3.262, 6.551], [-9.741, 2.62, 7.395], [-6.45, 2.62, 7.394], [-9.722, 0.653, 7.424], [-6.472, 0.652, 7.424], [-3.234, 0.654, 7.478], [-0.005, 0.654, 7.479], [-3.233, 2.628, 7.491], [-0.002, 2.627, 7.492], [-9.726, 3.293, 9.26], [-6.465, 3.292, 9.26], [-9.729, 0.049, 9.358], [-6.467, 5.274, 9.357], [-3.254, 3.288, 9.362], [-12.938, 3.288, 9.363], [-3.241, 5.283, 9.419], [-12.955, 5.283, 9.42], [-8.095, 2.511, 9.885], [-8.098, 0.671, 10.162], [-1.618, 2.589, 10.21], [-4.875, 0.692, 10.206], [-11.322, 0.692, 10.207], [-11.32, 2.59, 10.239], [-4.87, 2.59, 10.238], [-1.621, 0.692, 10.248], [-10.478, 3.879, 12.502], [-5.708, 3.88, 12.5], [-1.619, 3.962, 12.596], [-12.419, 0.809, 13.433], [-3.778, 0.817, 13.424], [-8.103, 0.998, 13.519], [-5.928, 2.304, 14.608], [-10.267, 2.303, 14.611], [-1.617, 2.299, 14.639], [-3.789, 3.55, 15.717], [-8.094, 3.637, 15.681], [-12.399, 3.553, 15.72], [-5.957, 0.885, 16.878], [-10.249, 0.883, 16.882], [-1.624, 0.882, 16.891], [-8.102, 2.123, 18.03], [-12.419, 2.109, 18.05], [-3.784, 2.114, 18.046], [-5.953, 3.339, 19.208], [-10.246, 3.335, 19.213], [-1.618, 3.338, 19.216], [-8.118, 0.594, 20.384], [-12.421, 0.654, 20.373], [-3.806, 0.671, 20.364]]}, "structure_relaxed_in_r2scan": {"lattice_angstrom": [[0.0, 5.226, 0.0], [-12.955, 0.0, 0.0], [0.001, 0.463, 36.256]], "species": ["Pt", "Pt", "Pt", "Te", "Te", "Te", "Te", "Te", "Te", "O", "O", "O", "O", "Zn", "Zn", "Zn", "Zn", "Zn", "Zn", "Zn", "Zn", "O", "O", "O", "O", "Zn", "Zn", "O", "O", "O", "O", "Zn", "Zn", "O", "Zn", "Zn", "Zn", "O", "Zn", "O", "O", "Zn", "O", "Zn", "O", "Zn", "O", "Zn", "O", "Zn", "O", "Zn", "O", "Zn", "O", "Zn", "O", "Zn", "O", "Zn", "O", "Zn", "O", "Zn", "O", "Zn", "O", "Zn", "O", "Zn", "O", "Zn", "O", "Zn", "O", "Zn", "O", "Zn", "O", "Zn", "O", "Zn", "O", "Zn", "O", "Zn", "O", "Zn", "O", "Zn", "O", "Zn", "O", "Zn", "O", "Zn", "O", "Zn", "O", "Zn", "O", "Zn", "O", "Zn", "O", "O", "O", "Zn", "O", "Zn", "Zn", "Zn", "O", "Zn", "Zn", "O", "O", "O", "O", "Zn", "Zn", "O", "O", "Zn", "Zn", "O", "O", "Zn", "Zn", "Zn", "O", "Zn", "O", "O", "Zn", "Zn", "O", "Te", "Te", "Te", "Te", "Te", "Te", "Pt", "Pt", "Pt", "Te", "Te", "Te", "Te", "Te", "Te", "Pt", "Pt", "Pt", "Te", "Te", "Te", "Te", "Te", "Te"], "cartesian_positions_angstrom": [[-1.622, 1.323, -14.843], [-5.933, 1.293, -14.786], [-10.243, 1.457, -14.895], [-8.109, 2.371, -13.37], [-12.596, 2.612, -13.504], [-3.801, 2.628, -13.462], [-1.589, 4.826, -12.838], [-5.707, 4.836, -12.766], [-9.824, 5.36, -12.648], [-8.094, 3.256, -10.263], [-11.313, 3.291, -10.266], [-4.864, 3.254, -10.21], [-1.613, 3.252, -10.209], [-11.305, 5.156, -10.063], [-4.861, 5.146, -10.096], [-1.601, 5.143, -10.062], [-8.093, 5.1, -9.957], [-6.48, 2.638, -9.39], [-12.927, 2.655, -9.426], [-9.719, 2.648, -9.404], [-3.237, 2.638, -9.404], [-12.927, 0.67, -9.337], [-3.24, 0.65, -9.343], [-6.477, 0.66, -9.297], [-9.698, 0.674, -9.26], [-12.95, 5.229, -7.439], [-3.235, 5.224, -7.443], [-6.482, 3.258, -7.465], [-12.945, 3.262, -7.485], [-9.712, 3.261, -7.472], [-3.236, 3.256, -7.472], [-6.465, 5.225, -7.403], [-9.718, 5.226, -7.38], [-1.616, 0.649, -6.543], [-1.61, 2.636, -6.563], [-4.853, 2.634, -6.553], [-11.336, 2.636, -6.553], [-4.844, 0.65, -6.527], [-8.098, 2.63, -6.546], [-8.087, 0.648, -6.513], [-11.344, 0.653, -6.518], [-4.856, 0.004, -4.659], [-4.859, 3.253, -4.671], [-1.62, 0.006, -4.67], [-1.618, 3.252, -4.677], [-11.338, 0.003, -4.654], [-11.335, 3.252, -4.671], [-8.096, 0.001, -4.649], [-8.098, 3.252, -4.667], [-6.478, 2.62, -3.74], [-6.478, 0.64, -3.74], [-3.239, 2.62, -3.74], [-3.239, 0.64, -3.74], [0.0, 2.62, -3.74], [0.0, 0.64, -3.74], [-9.716, 2.62, -3.74], [-9.716, 0.64, -3.74], [-3.239, 0.008, -1.87], [-3.239, 3.253, -1.87], [0.0, 0.008, -1.87], [0.0, 3.253, -1.87], [-9.716, 0.008, -1.87], [-9.716, 3.253, -1.87], [-6.478, 0.008, -1.87], [-6.478, 3.253, -1.87], [-4.858, 2.62, -0.935], [-4.858, 0.64, -0.935], [-1.619, 2.62, -0.935], [-1.619, 0.64, -0.935], [-11.336, 2.62, -0.935], [-11.336, 0.64, -0.935], [-8.097, 2.62, -0.935], [-8.097, 0.64, -0.935], [-1.619, 0.008, 0.935], [-1.619, 3.253, 0.935], [-11.336, 0.008, 0.935], [-11.336, 3.253, 0.935], [-8.097, 0.008, 0.935], [-8.097, 3.253, 0.935], [-4.858, 0.008, 0.935], [-4.858, 3.253, 0.935], [-3.239, 2.62, 1.87], [-3.239, 0.64, 1.87], [0.0, 2.62, 1.87], [0.0, 0.64, 1.87], [-9.716, 2.62, 1.87], [-9.716, 0.64, 1.87], [-6.478, 2.62, 1.87], [-6.478, 0.64, 1.87], [0.0, 0.008, 3.74], [0.0, 3.253, 3.74], [-9.716, 0.008, 3.74], [-9.716, 3.253, 3.74], [-6.478, 0.008, 3.74], [-6.478, 3.253, 3.74], [-3.239, 0.008, 3.74], [-3.239, 3.253, 3.74], [-1.62, 2.621, 4.685], [-1.619, 0.638, 4.683], [-11.341, 2.615, 4.659], [-11.337, 0.638, 4.668], [-8.097, 2.612, 4.649], [-8.097, 0.638, 4.658], [-4.853, 2.615, 4.659], [-4.857, 0.638, 4.668], [-11.368, 3.256, 6.523], [-4.83, 3.256, 6.524], [-8.098, 5.231, 6.532], [-8.099, 3.25, 6.513], [-4.835, 5.238, 6.546], [-11.362, 5.238, 6.545], [-1.621, 5.24, 6.568], [-1.621, 3.253, 6.56], [-9.739, 2.605, 7.382], [-6.459, 2.605, 7.383], [-9.723, 0.636, 7.434], [-6.474, 0.637, 7.434], [-3.237, 0.638, 7.5], [-0.004, 0.638, 7.5], [-3.237, 2.613, 7.487], [-0.005, 2.613, 7.487], [-9.727, 3.261, 9.258], [-6.475, 3.261, 9.261], [-9.727, 0.019, 9.341], [-6.472, 5.246, 9.341], [-3.262, 3.261, 9.378], [-12.942, 3.261, 9.377], [-3.249, 5.259, 9.426], [-12.952, 5.26, 9.424], [-8.103, 2.489, 9.92], [-8.1, 0.632, 10.183], [-1.624, 2.557, 10.196], [-4.89, 0.652, 10.246], [-11.31, 0.653, 10.242], [-11.312, 2.552, 10.192], [-4.89, 2.549, 10.189], [-1.622, 0.662, 10.272], [-10.442, 3.951, 12.5], [-5.852, 3.917, 12.504], [-1.624, 4.014, 12.581], [-12.461, 1.093, 13.277], [-3.745, 1.056, 13.293], [-8.105, 1.362, 13.193], [-5.912, 2.349, 14.615], [-10.284, 2.374, 14.606], [-1.61, 2.342, 14.647], [-3.786, 3.552, 15.796], [-8.099, 3.583, 15.778], [-12.418, 3.59, 15.789], [-5.935, 0.841, 16.809], [-10.252, 0.862, 16.794], [-1.61, 0.846, 16.838], [-8.089, 2.094, 18.003], [-12.41, 2.1, 18.017], [-3.784, 2.069, 18.038], [-5.962, 3.294, 19.265], [-10.268, 3.375, 19.19], [-1.641, 3.3, 19.223], [-8.09, 0.591, 20.21], [-12.328, 0.618, 20.258], [-3.755, 0.581, 20.267]]}}], "notes_on_the_results": {"notes": ["the search could add or remove atoms at the chemical potentials given, as if from a reservoir, and the interface energy includes what that gained; had the two crystals been their only source, with pure elements left over, the same cells would give 1.64 J/m², or less if those elements reacted in turn"]}, "run_times": ["structure search with the learned potential PET-MAD (161 atoms): 773 s on 16 vCPUs (AMD EPYC).", "r²SCAN relaxation in our DFT code (161 atoms): 1,386 s on 16 vCPUs (Intel Xeon).", "r²SCAN single point in our DFT code (161 atoms): 1,416 s on 16 vCPUs (Intel Xeon)."]}